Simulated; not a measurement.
{"formula": "Ga2AlAsTe3", "space_group": "Cm", "property": "surface energy and band edges", "of": {"face": "(1 0 0)", "terminations": ["Te, with As at 0.12 Å beneath it as cut", "Ga, with 2 Te at 0.77 Å beneath it as cut"]}, "method": {"name": "r²SCAN+rVV10 on a slab", "program": "dft"}, "notes": ["The cut breaks 3.4 Ga–As (2.49 Å) bonds per nm², for the two new faces together.", "The slab's two sides differ, so its energy and stress are their means, and any pair of numbers is in the order of the terminations.", "The slab is bare and stoichiometric. A learned potential (PET-OMat) chose its cut.", "The values leave out spin–orbit coupling."], "caution": "Some of these results are doubtful; see the notes after them.", "values": {"mean_surface_energy_J_per_m2": null, "ionisation_energy_eV": null, "electron_affinity_eV": null}, "structure": {"cell": {"a": 13.682, "b": 4.105, "c": 7.17, "beta": 99.07}, "sites": [["Ga", "2a", 0, 0, 0], ["Ga", "2a", 0.2523, 0, 0.7583], ["Al", "2a", 0.4989, 0, 0.5317], ["As", "2a", 0.0681, 0, 0.7024], ["Te", "2a", 0.311, 0, 0.4396], ["Te", "2a", 0.5772, 0, 0.2088], ["Te", "2a", 0.8075, 0, 0.9878]], "relaxed_in": "r²SCAN+rVV10", "starting_structure": "a calculated one, made by putting other elements into a structure from the Materials Project or the Crystallography Open Database and relaxing it with the learned potential PET-OMat", "slab": {"atoms": 21, "thickness_A": 20.3, "surface_cell": {"a": 4.1, "b": 7.17, "gamma": 90.0}}}, "ground_state": {"method": "r²SCAN+rVV10", "program": "dft", "energy_above_hull_meV_per_atom": 23, "magnetic_order": "none"}, "notes_on_the_results": {"notes": ["As cut, the slab seems to have an electric field inside, from a polar cut or from charge that passes between its sides, and it wasn't relaxed. Another termination of this face needn't have one. Such a field tilts a slab's levels, and makes its energy depend on its thickness. So its figures are unreliable, and none is given as a value.", "The remaining notes are on the crystal's structure and ground state.", "In r²SCAN+rVV10, a gap as narrow as this crystal's is often half the real one, or less."], "on_the_method": {"known_error": "None applies, since it gives no value."}}, "run_times": {"this_property": ["The learned potential PET-OMat, first guess at the structure, which DFT may not use (7 atoms): 12 s on 4 vCPUs (Intel Xeon).", "The learned potential PET-OMat, screening and relaxations of candidate slabs, 3 runs (at most 128 atoms): from 40 s (1 face) to 4.6 min (15 faces) on 16 vCPUs (AMD EPYC), summing to 6.0 min.", "r²SCAN+rVV10 relaxation in a fixed cell, 6 runs (cell with vacuum): from 21 s (14 atoms, 24 k-points, 6 steps) to 95 s (35 atoms, 8 k-points, 6 steps) on 16 vCPUs (AMD EPYC), summing to 5.4 min.", "r²SCAN+rVV10 single point, 16 runs: from 13 s (21 atoms, 28 k-points, cell with vacuum) to 3.2 min (42 atoms, 56 k-points, cell with vacuum) on 16 vCPUs, summing to 12 min.", "r²SCAN+rVV10 single point, 3 runs: from 25 s (14 atoms, 15 k-points, cell with vacuum) to 26 s (7 atoms, 140 k-points) on 4 vCPUs (AMD EPYC), summing to 77 s.", "r²SCAN+rVV10 single point, 3 runs: from 23 s (7 atoms, 204 k-points) to 2.6 min (28 atoms, 16 k-points, cell with vacuum) on 4 vCPUs, summing to 3.7 min.", "r²SCAN+rVV10 single point, 2 runs (7 atoms, 1,120 k-points): 39 to 54 s each on 16 vCPUs.", "r²SCAN+rVV10 single point with band energies, 2 runs (cell with vacuum): 70 s (42 atoms, 16 k-points, bands at 20 k-points) and 1.9 min (56 atoms, 12 k-points, bands at 17 k-points) on 16 vCPUs (AMD EPYC).", "r²SCAN+rVV10 single point with band energies, 2 runs (7 atoms, bands at 1 k-point): 15 s (80 k-points) and 15 s (96 k-points) on 4 vCPUs (AMD EPYC).", "HSE06 single point with band energies (7 atoms, 80 k-points, bands at 3 k-points): 26 s on 16 vCPUs (AMD EPYC).", "HSE06 single point, 3 runs (cell with vacuum): from 32 s (14 atoms, 15 k-points) to 2.6 min (35 atoms, 6 k-points) on 16 vCPUs (AMD EPYC), summing to 4.6 min.", "r²SCAN+rVV10 relaxation in a fixed cell (28 atoms, 12 k-points, cell with vacuum, 5 steps): 5 s on one H100 GPU.", "Together these used 9.3 vCPU-hours and 5 s of an H100.", "These runs were for 5 cuts of its faces together."]}}